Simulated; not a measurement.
{"formula": "CuGaTeSe", "space_group": "Cc", "property": "electronic permittivity and Born charges", "method": {"name": "HSE06 perturbation theory, with the ions held, on the structure from r²SCAN+rVV10", "program": "dft", "known_error": "In our tests of HSE06 on 19 crystals without moments, the electronic permittivity was typically 2% from the measured one, and at worst 35% too low."}, "notes": ["Those differ slightly, which adds to the error of any difference between the runs, and can by itself fail a check.", "The indices and the reflectance, at normal incidence, hold well below the gap and above the vibrations, and the polarisability is by Clausius and Mossotti's relation. A single permittivity is a mean over directions, and the single index and the reflectance follow from the mean electronic permittivity. The principal indices are listed lowest first, and the birefringence is their spread.", "Tensors have x along a and y in the plane of a and b, and a Born tensor is that of the atom at its site's listed position, with a row for each direction of the field.", "The structure's stability wasn't tested in HSE06.", "The values leave out spin–orbit coupling.", "The remaining notes are on the crystal's structure and ground state.", "r²SCAN+rVV10 puts Cu's and Ag's filled d levels too high, so such a compound's gap is typically 0.6 to 1.1 eV too narrow, and can close."], "caution": "Some of these results are doubtful; see the notes after them.", "values": {"electronic_permittivity": 8.77, "refractive_index": 2.96, "principal_refractive_indices": [2.942, 2.953, 2.988], "birefringence": 0.046, "reflectance_below_the_gap": 0.245, "electronic_polarisability_Å3_per_formula_unit": 16.6, "electronic_permittivity_tensor": [[8.71, 0, -0.11], [0, 8.72, 0], [-0.11, 0, 8.87]], "born_charges_e": [{"site": "Cu", "mean": 0.78, "tensor": [[0.8, 0.07, 0.08], [-0.06, 0.78, 0.07], [0.03, 0, 0.76]]}, {"site": "Ga", "mean": 2.66, "tensor": [[2.58, -0.31, -0.05], [0.32, 2.59, 0.01], [0.04, 0.01, 2.82]]}, {"site": "Te", "mean": -1.44, "tensor": [[-1.44, 0.19, -0.43], [0.21, -1.45, 0.24], [-0.39, 0.2, -1.42]]}, {"site": "Se", "mean": -2.01, "tensor": [[-1.94, -0.18, 0.41], [-0.24, -1.93, 0.59], [0.32, 0.48, -2.15]]}]}, "structure": {"cell": {"a": 8.189, "b": 8.187, "c": 7.026, "beta": 125.01}, "sites": [["Cu", "4a", 0, 0.138, 0], ["Ga", "4a", 0.0242, 0.3854, 0.4995], ["Te", "4a", 0.1337, 0.1195, 0.7503], ["Se", "4a", 0.1417, 0.3725, 0.2492]], "relaxed_in": "r²SCAN+rVV10", "starting_structure": "a calculated one from the Open Quantum Materials Database"}, "ground_state": {"method": "r²SCAN+rVV10", "program": "dft", "energy_above_hull_meV_per_atom": 14, "magnetic_order": "none"}, "notes_on_the_results": {"notes": ["The field's first k-mesh was too coarse, so HSE06's response is from a finer one. The DFT code puts the error of ε∞ from its k-points at 0.2, or 2.3% of its mean, which is within the 5% that we allow.", "Where the gap without exact exchange is narrow or closed, as it is here, HSE06's electronic permittivity can be far off."]}, "run_times": {"this_property": ["HSE06 single point (8 atoms, 45 k-points): 23 s on 16 vCPUs (AMD EPYC).", "HSE06 DFPT permittivity and Born charges with their ground state (8 atoms, 45 k-points): 15 min on 16 vCPUs (AMD EPYC).", "HSE06 DFPT permittivity and Born charges with their ground state (8 atoms, 180 k-points, 10×10×10 k-mesh for the field's response in a reduced basis, 2×2×2 k-mesh for the exact exchange in that response): 25 min on 32 vCPUs (AMD EPYC).", "r²SCAN DFPT permittivity and Born charges with their ground state (8 atoms, 45 k-points): 80 s on 16 vCPUs (AMD EPYC).", "r²SCAN DFPT permittivity and Born charges with their ground state (8 atoms, 200 k-points, further k-points of its own for the field's response): 4.3 min on 16 vCPUs (AMD EPYC).", "Together these used 19 vCPU-hours."]}}